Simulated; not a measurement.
{"formula": "CaIr4As12", "space_group": "Im-3", "property": "Bader charges", "method": {"name": "r²SCAN, with Bader's analysis of the density", "program": "our DFT code", "known_error": "In our tests on over 100 crystals, our DFT code's and VASP's mean charges of an element differed by 0.01 e in the median, and by about 0.3 e at most, in perchlorates, where our DFT code's match a calculation with all the electrons."}, "notes": ["A Bader charge is not an oxidation state: in a salt it's usually smaller, and in an alloy it also counts how the atoms share the space.", "Our own script averages the atoms' charges, and gives any maximum of the density on a bond between two like atoms of a non-metal or metalloid to those atoms.", "Electrons between the atoms, as in an electride, count as an atom's unless the density has a maximum there.", "The values leave out spin–orbit coupling."], "structure": {"cell": {"a": 8.6}, "sites": [["Ca", "2a", 0, 0, 0], ["Ir", "8c", 0.25, 0.25, 0.25], ["As", "24g", 0, 0.1449, 0.3452]], "relaxed_in": "r²SCAN", "starting_structure": "a calculated one from the Alexandria database"}, "values": {"mean_charges_e": {"Ca": 1.44, "Ir": -0.31, "As": -0.02}, "mean_basin_volumes_Å3": {"Ca": 13.8, "Ir": 19.0, "As": 19.0}}, "ground_state": {"method": "r²SCAN", "program": "our DFT code", "energy_above_hull_meV_per_atom": 76, "magnetic_order": "none"}, "run_times": {"this_property": ["Our DFT code, r²SCAN single point with Bader charges (17 atoms, 256 k-points): 59 s on 4 vCPUs (Intel Xeon)."]}}